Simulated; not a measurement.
{"formula": "Ca3U2PuN6", "space_group": "C2/m", "property": "orbital make-up of the electronic states", "method": {"name": "r²SCAN, with Löwdin's projections of the states", "program": "our DFT code", "known_error": "In our tests on 61 crystals, our DFT code and VASP agreed within 0.05 eV on a centre and 1 point on a share nine times in ten, but another choice of orbitals often changes a share by 10 to 60% of itself, and typically moves a centre by 0.1 eV, or by 0.3 for an early metal's d and 0.7 for a metal's p."}, "notes": ["Our DFT code projects the states on free atoms' orbitals, made orthogonal by Löwdin's method, and our own script averages over energy, so counts and shares are approximate.", "A shell's centre is the mean energy of the middle 80% of its filled states, over all its element's atoms, and its marks are the means around their 10% and 90% points. Its count includes its share of the bonds, so a formally empty shell has one too.", "What a shell has below the lowest energy that is counted, as in the 2s bands of N, O and F, is left out, so its count can be short.", "Energies are from the Fermi level, and states are counted down to −12 eV. A shell may have gaps between its marks, so its centre is a mean and needn't be a level. Weight in a distant band can pull a mark far out, and the centre too.", "In reality the 5f states of U and Pu are much changed by spin–orbit coupling and by correlation, which are left out, so their figures are only a rough guide.", "Densities of states are of both spins, and are converged to about 5%, except beside narrow peaks and in dips. Those at the Fermi level are averaged over about 0.1 eV, so beside a steep edge they take in its tail.", "The rest of the states lies in shells that aren't named, such as most elements' outer s, or in no orbital, as between the atoms. Most metals' empty p shells aren't projected on, so their neighbours' counts and shares take in part of that weight.", "The empty d shell of Ca is projected on for the shares, and not for the counts.", "The d shells of Ca, U and Pu are wide enough to take in part of the neighbours' states, so their weight in the filled states and at the Fermi level can be too high.", "The remaining notes are on the crystal's structure and ground state.", "A partly filled 5f shell has several states in r²SCAN, and a calculation can end in one that is up to 0.1 eV per atom above the lowest, with another gap and another ranking of the magnetic orders. In our tests, r²SCAN's volumes for metals with moments on uranium, plutonium or americium ran from 6% too small to 15% too large. In our tests against measurement, r²SCAN bound U₂N₃ too strongly, by 0.12 to 0.15 eV per atom, though it had UN's formation energy right.", "The ground state's moments on uranium and plutonium are the spins alone, without the orbital moments that spin–orbit coupling brings. The real moments on uranium and plutonium, and their order, may be quite different, and in many such metals they vanish.", "r²SCAN can give a metal moments that are too large, or that the real one lacks, and can choose the wrong order."], "caution": "The crystal's structure or ground state is in some doubt; see the notes after the results.", "structure": {"cell": {"a": 15.158, "b": 3.524, "c": 7.025, "beta": 102.64}, "sites": [["Ca", "2a", 0, 0, 0], ["Ca", "4i", 0.3337, 0, 0.6656], ["U", "4i", 0.3342, 0, 0.1694], ["Pu", "2c", 0, 0, 0.5], ["N", "4i", 0.164, 0, 0.6078], ["N", "4i", 0.1769, 0, 0.0652], ["N", "4i", 0.4864, 0, 0.2512]], "relaxed_in": "r²SCAN", "starting_structure": "a calculated one from the Alexandria database"}, "values": {"filled_shells": {"U 6d": {"electrons_per_atom": 1.9, "centre_eV": -3.98, "lower_mark_eV": -5.1, "upper_mark_eV": -2.2}, "U 5f": {"electrons_per_atom": 2.7, "centre_eV": -1.75, "lower_mark_eV": -3.8, "upper_mark_eV": -0.2}, "Pu 6d": {"electrons_per_atom": 1.6, "centre_eV": -3.57, "lower_mark_eV": -4.9, "upper_mark_eV": -1.8}, "Pu 5f": {"electrons_per_atom": 5.1, "centre_eV": -1.26, "lower_mark_eV": -3.1, "upper_mark_eV": -0.4}, "N 2p": {"electrons_per_atom": 4.1, "centre_eV": -3.43, "lower_mark_eV": -4.7, "upper_mark_eV": -2.4}}, "states_at_the_fermi_level_per_eV_per_atom": 0.36, "mean_states_per_eV_per_atom_in_ranges_from_the_fermi_level": {"−1.5 to 0 eV": 0.44, "−0.3 to 0 eV": 0.35, "0 to 0.3 eV": 0.46, "0 to 1.5 eV": 1.07}, "shares_at_the_fermi_level_percent": {"U 5f": 52, "Pu 5f": 23, "Ca 3d": 10, "U 6d": 7, "Pu 6d": 4, "N 2p": 2, "the rest": 2}, "states_at_the_fermi_level_per_eV_per_atom_of_its_element": {"Ca 3d": 0.14, "U 6d": 0.16, "U 5f": 1.13, "Pu 6d": 0.19, "Pu 5f": 0.98, "N 2p": 0.017}}, "ground_state": {"method": "r²SCAN", "program": "our DFT code", "energy_above_hull_meV_per_atom": 44, "magnetic_order": "ferromagnetic"}, "notes_on_the_results": {"notes": ["Within 1.5 eV of the Fermi level the density of states, per eV and atom and averaged over about 0.1 eV, is highest (1.78) at +1.35 eV. Unaveraged, it is under 0.002, as in a gap or a very light band, from about −1.97 to −1.47 eV.", "The remaining notes are on the crystal's structure and ground state.", "DFT can miss strong correlation in the 5f bands of uranium and plutonium, so the real states at the Fermi level may be quite different.", "Spin–orbit coupling takes the ground state's density of states at the Fermi level from 0.36 to 0.49 per eV per atom."]}, "run_times": {"this_property": ["Our DFT code, r²SCAN single point with density of states, 2 runs (12 atoms, 500 k-points, 3,610-point k-mesh for the density of states, spin-polarised): 3.6 to 5.1 min each on 16 vCPUs (Intel Xeon).", "Of these, the runs added for the analysis of the shells (methods run: r²SCAN) used 81 vCPU-minutes.", "Of these, the runs added for the analysis of the Fermi level (methods run: r²SCAN) used 58 vCPU-minutes.", "A calculation may also rest on runs that weren't added for it."]}}